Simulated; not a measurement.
{"formula": "Ti3PtC", "space_group": "Cmcm", "property": "electric field gradients and quadrupole couplings", "method": {"name": "r²SCAN", "program": "dft", "known_error": "These runs use's own PAW data, which differ from the ground state's."}, "notes": ["The gradients are for atoms at rest. Vzz is the tensor's principal value of largest size. A coupling is the size of eQVzz/h, for the isotope's tabulated quadrupole moment Q (Stone, IAEA, INDC(NDS)-0833, 2021). A site's number counts its element's sites in the structure's order.", "Spin–orbit coupling is left out, which can move the gradients at and beside Pt. In our tests it moved some heavy elements' by next to nothing, and Bi's in Bi₂Se₃ by over half.", "We haven't compared a gradient at Pt with measurement, so the known error doesn't cover it."], "caution": "Some of these results are doubtful; see the notes after them.", "structure": {"cell": {"a": 3.063, "b": 11.066, "c": 8.33}, "sites": [["Ti", "4c", 0, 0.0498, 0.25], ["Ti", "8f", 0, 0.3754, 0.0544], ["Pt", "4c", 0, 0.7457, 0.25], ["C", "4a", 0, 0, 0]], "relaxed_in": "r²SCAN", "starting_structure": "a calculated one from the Alexandria database"}, "values": {"sites": {"Ti1": {"Vzz_1e21_V_per_m2": -5.9, "asymmetry": 0.64, "isotope": "49Ti", "quadrupole_coupling_size_MHz": 35.2, "highest_NQR_line_MHz": 7.22}, "Ti2": {"Vzz_1e21_V_per_m2": 4.44, "asymmetry": 0.15, "isotope": "49Ti", "quadrupole_coupling_size_MHz": 26.5, "highest_NQR_line_MHz": 5.67}, "Pt": {"Vzz_1e21_V_per_m2": 24.7, "asymmetry": 0.61, "Vzz_axis": "along a"}, "C": {"Vzz_1e21_V_per_m2": 0.35, "asymmetry": 0.33}}}, "ground_state": {"method": "r²SCAN", "program": "dft", "energy_above_hull_meV_per_atom": 34, "magnetic_order": "none"}, "notes_on_the_results": {"notes": ["By Löwdin's projections in the DFT code, Pt's d orbitals hold 8.89 electrons, and dxy + dx²−y² − (dxz + dyz)/2 − dz² is −0.02, with z along the axis of Vzz. These counts move charge from anions to cations, so they compare only between sites with like neighbours, and to about 0.03 electron. A positive imbalance makes Vzz more positive, but uneven p orbitals, which aren't counted, often outweigh it.", "The gradient at Pt is what is left of large parts that cancel.", "At Ti1, Ti2 and C, a coarser mesh of k-points may change the gradient by up to a quarter, or by 0.04 × 10²¹ V/m² where it is small.", "The remaining notes are on the crystal's structure and ground state.", "The crystal lies 34 meV per atom above another structure of this formula, one from Alexandria in space group R-3c."]}, "run_times": {"this_property": ["r²SCAN single point with electric field gradients (10 atoms, 2,880 k-points): 2.9 min on 4 vCPUs (Intel Xeon).", "r²SCAN single point with electric field gradients on a coarser k-mesh as a check (10 atoms, 1,500 k-points): 2.8 min on 4 vCPUs (Intel Xeon).", "r²SCAN single point (10 atoms, 648 k-points): 44 s on 4 vCPUs (Intel Xeon).", "Together these used 26 vCPU-minutes."]}}